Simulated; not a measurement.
{"material": "amorphous SiO₂/largely crystalline HfO₂ with an oxide layer of 50% Ge and 50% V, at 3.6×10¹⁴ cations/cm²", "family": "thinner and thicker dipole layers between amorphous silica and largely crystalline hafnia", "design": {"dopant": "V", "codopant": "Ge", "share": 50, "cations": 4}, "added_cations_1e14_per_cm2": {"Ge": 1.81, "V": 1.81}, "method": "Learned potentials made this structure. NEP89 quenched the two films, and PET-MAD relaxed them, and then, with every mass set to 25 u, melted the middle of the stack at 5000 K, held it at 3200 K for 4.5 ps, cooled it to 1400 K in 9 ps and then to 100 K, and relaxed it. r²SCAN at 500 eV (PAW, Γ point, dipole correction) then relaxed it for up to 12 steps, towards 0.12 eV/Å. Atoms tagged 0 stayed where the potentials put them, and those tagged 2 moved as one body. The undoped stacks' and crystalline oxides' values were calculated beforehand in the DFT code, with the same PAW files. A threshold shift is the vacuum step of a blank, which is the same stack with a layer of HfO₂, less this stack's. The blank's layer has as many cations as this one. What HSE06 adds to the blank is taken from a blank with eight. No cell was tested for whether bonds still join the silica to the hafnia.", "check_against_measurements": "At this dose the method failed its check. With La, Al and Y, mean shifts from the blank were 0.165 V off, where predicting no shift gives 0.166, though the three came out in the measured order. From the stack with no layer, which wasn't the check's zero, they were 0.05 V off. The measured values were interpolated or scaled from other doses, and the other elements and quantities are unchecked at this one. No measured shift was compared for Ge. No measured shift was compared for V.", "limits": "There is no silicon channel, gate metal or fixed charge, and the layer was put at the interface by hand. The potentials have no explicit long-range electrostatics. PET-MAD's energies favour large dipoles more than r²SCAN's do, so it probably exaggerates differences between layers. The slab's free faces can set its gap. The melt's height is fixed by an assumed volume for each oxide, which the added thickness mostly repeats.", "note": "This is one small glass. Its step scatters from glass to glass by 0.6 to 1.2 V, depending on the layer, so only the mean of many is a prediction. A state's shares are as the DFT code divides it among the atoms, and another division would give other shares.", "zero_of_the_shifts": "The blank only adds HfO₂ to HfO₂, which should shift nothing, yet its vacuum step lies 0.21 ± 0.05 V from that of the stack with no layer, for an unknown cause. So the zero of these shifts is unsure by about that much, and those from the blank were mostly more negative than the measured ones. This layer's mean shift is negative from the blank and positive from the stack with no layer, so the calculation doesn't show which way it moves a threshold.", "threshold_shift_of_all_cells_V": {"mean": -0.14, "standard_error": 0.072, "cells": 121, "mean_from_the_stack_with_no_layer": 0.063}, "r2SCAN": {"vacuum_step_hafnia_less_silica_eV": -2.243, "slab_gap_eV": 2.459, "highest_filled_state_shares": {"O": 0.96, "Si": 0.04, "Hf": 0.0, "Ge": 0.0, "V": 0.0}, "lowest_empty_state_shares": {"O": 0.28, "Si": 0.02, "Hf": 0.01, "Ge": 0.0, "V": 0.7}, "threshold_shift_V": 0.405, "largest_force_left_eV_per_angstrom": 0.106, "dopants": {"Ge": {"effective_coordination_number": 4.82, "oxygen_bond_angstrom": 1.837, "share_of_its_oxygens_on_Si": 0.0, "share_of_its_oxygens_on_Hf": 1.0}, "V": {"effective_coordination_number": 3.66, "oxygen_bond_angstrom": 1.705, "share_of_its_oxygens_on_Si": 0.62, "share_of_its_oxygens_on_Hf": 0.38}}, "Si_O_Si_bridges": 43, "oxygens_on_one_Si": 10, "O_O_bonds": 0}, "structure_from_the_learned_potentials": {"cell_angstrom": [10.5, 10.5, 28.0], "elements": "O Si Si O O Si Si O O Si O O O O O O Si Si O O O O O Si O O O O O Si O O Si Si Si O O O O O Si O Si O O Si O Si O O O O O O Si Si Si O Si O Si O O O O O Si Si Si O O O O O O O Hf O O Hf Hf O Hf O Hf O O Hf O O O Hf O O Hf O Hf O O Hf O O O O Hf O O O Hf Hf O O O Hf O Hf O Hf O O O Hf O Hf O Hf O O O Hf O O Hf O O Hf O Hf O O O Hf O O Ge O O V O O O O V O Ge O O", "tags": "0111011010010010000011001111000001011000110100110100011000110100110110001221211212112121121222211112112222122112222121112112211212111221221121221111111111111", "positions_angstrom": [[3.617, 1.126, 7.389], [9.348, 2.904, 11.172], [6.745, 1.75, 10.91], [7.481, 0.736, 9.858], [2.63, 7.328, 5.562], [7.172, 6.409, 11.77], [3.757, 1.018, 11.181], [6.095, 4.151, 5.799], [0.006, 5.834, 13.68], [1.507, 3.139, 6.185], [9.418, 0.23, 6.016], [1.999, 8.11, 10.077], [2.141, 4.634, 5.946], [0.182, 6.115, 6.008], [6.181, 3.052, 10.158], [10.441, 2.784, 5.852], [6.279, 2.517, 5.989], [1.749, 6.162, 6.338], [7.219, 9.412, 6.868], [8.988, 1.961, 7.939], [3.53, 10.083, 10.499], [9.338, 10.042, 15.988], [2.459, 2.173, 5.288], [8.832, 9.543, 6.968], [7.12, 5.022, 12.67], [2.373, 8.823, 12.601], [10.362, 3.503, 12.294], [0.485, 5.666, 10.976], [9.32, 8.074, 6.572], [2.61, 7.685, 8.658], [4.846, 8.746, 6.329], [6.202, 2.205, 7.588], [6.778, 5.261, 6.79], [7.307, 7.865, 14.342], [9.443, 6.507, 6.944], [9.075, 4.151, 10.12], [6.727, 7.572, 12.835], [1.699, 2.822, 7.78], [9.465, 6.393, 8.575], [7.808, 2.2, 5.538], [0.656, 4.94, 12.457], [6.161, 6.259, 10.53], [3.26, 8.761, 6.105], [6.871, 9.086, 15.236], [5.09, 1.649, 5.273], [9.194, 1.832, 6.314], [3.044, 1.915, 10.01], [3.041, 8.712, 11.178], [9.324, 9.931, 8.467], [8.62, 6.6, 11.096], [3.969, 6.852, 8.971], [2.619, 8.9, 7.583], [6.53, 4.688, 8.289], [9.893, 1.602, 10.309], [3.026, 4.607, 14.375], [3.077, 2.262, 8.416], [6.088, 8.315, 7.235], [6.265, 6.781, 6.745], [9.571, 5.716, 10.097], [7.952, 2.336, 11.849], [3.602, 1.123, 5.758], [6.764, 3.434, 14.841], [8.343, 5.433, 6.445], [1.749, 6.509, 7.946], [5.379, 1.137, 11.515], [8.905, 8.006, 13.981], [5.746, 3.326, 8.666], [8.956, 0.888, 9.162], [5.181, 7.363, 9.9], [5.972, 8.356, 8.868], [3.092, 10.142, 5.255], [4.138, 3.494, 8.516], [3.715, 1.425, 17.916], [0.184, 7.934, 20.721], [0.232, 9.686, 22.676], [7.084, 7.911, 17.481], [1.598, 9.684, 21.201], [3.02, 1.1, 12.604], [2.804, 3.181, 15.132], [6.847, 2.677, 21.22], [0.063, 7.896, 18.562], [5.436, 0.932, 20.731], [7.541, 2.674, 16.881], [3.66, 4.184, 17.641], [9.439, 4.428, 22.312], [8.875, 4.129, 17.579], [8.291, 9.682, 22.741], [0.053, 4.536, 18.614], [1.392, 6.145, 19.076], [7.958, 4.427, 20.933], [4.646, 4.81, 13.959], [6.847, 6.178, 21.219], [3.034, 9.682, 22.736], [8.293, 6.181, 22.741], [1.598, 2.683, 21.199], [4.301, 9.73, 18.806], [5.384, 7.949, 18.609], [2.809, 5.855, 15.365], [4.18, 6.276, 18.848], [6.85, 9.679, 21.215], [1.39, 9.776, 18.989], [1.575, 7.932, 17.246], [5.477, 2.677, 22.692], [5.432, 4.427, 20.733], [1.597, 6.184, 21.201], [2.713, 7.934, 20.917], [6.468, 4.548, 17.061], [7.962, 7.929, 20.928], [9.437, 7.93, 22.311], [5.29, 4.524, 18.678], [6.672, 6.084, 19.102], [5.433, 7.923, 20.733], [8.292, 2.677, 22.745], [9.439, 0.931, 22.31], [5.478, 6.176, 22.692], [2.865, 9.556, 17.38], [0.182, 4.433, 20.72], [2.407, 2.732, 17.03], [0.777, 1.297, 16.8], [6.652, 9.916, 19.055], [0.234, 2.683, 22.677], [2.112, 10.34, 13.839], [8.66, 1.433, 18.045], [4.18, 4.431, 22.314], [5.477, 9.68, 22.682], [2.738, 6.183, 17.339], [9.667, 6.954, 16.391], [2.716, 0.932, 20.915], [9.343, 6.294, 18.818], [4.18, 7.93, 22.314], [4.066, 7.94, 17.04], [7.094, 6.342, 15.128], [10.402, 0.785, 18.636], [2.712, 4.436, 20.917], [0.233, 6.181, 22.678], [7.691, 9.837, 17.086], [0.186, 0.937, 20.719], [4.182, 0.93, 22.312], [0.915, 8.386, 14.664], [1.051, 2.657, 19.002], [7.964, 0.93, 20.925], [7.921, 6.037, 17.358], [3.035, 2.683, 22.728], [3.035, 6.184, 22.733], [5.341, 0.833, 18.661], [0.411, 0.795, 13.979], [8.852, 2.244, 15.451], [10.257, 7.264, 14.734], [1.254, 4.512, 17.076], [4.445, 7.902, 11.231], [6.175, 2.577, 18.971], [2.183, 4.687, 12.966], [6.344, 4.865, 14.225], [6.309, 0.905, 17.0], [10.048, 1.012, 15.438], [2.921, 10.36, 15.608], [9.333, 9.456, 18.511]]}, "structure_after_r2SCAN": {"cell_angstrom": [10.5, 10.5, 28.0], "elements": "O Si Si O O Si Si O O Si O O O O O O Si Si O O O O O Si O O O O O Si O O Si Si Si O O O O O Si O Si O O Si O Si O O O O O O Si Si Si O Si O Si O O O O O Si Si Si O O O O O O O Hf O O Hf Hf O Hf O Hf O O Hf O O O Hf O O Hf O Hf O O Hf O O O O Hf O O O Hf Hf O O O Hf O Hf O Hf O O O Hf O Hf O Hf O O O Hf O O Hf O O Hf O Hf O O O Hf O O Ge O O V O O O O V O Ge O O", "tags": "0111011010010010000011001111000001011000110100110100011000110100110110001221211212112121121222211112112222122112222121112112211212111221221121221111111111111", "positions_angstrom": [[3.617, 1.126, 7.389], [9.337, 2.881, 11.152], [6.743, 1.738, 10.904], [7.475, 0.733, 9.846], [2.63, 7.328, 5.562], [7.117, 6.304, 11.682], [3.767, 1.015, 11.161], [6.095, 4.151, 5.799], [-0.008, 5.879, 13.587], [1.507, 3.139, 6.185], [9.418, 0.23, 6.016], [2.005, 8.115, 10.078], [2.141, 4.634, 5.946], [0.182, 6.115, 6.008], [6.179, 3.042, 10.158], [10.441, 2.784, 5.852], [6.279, 2.517, 5.989], [1.749, 6.162, 6.338], [7.219, 9.412, 6.868], [8.988, 1.961, 7.939], [3.566, 10.07, 10.5], [9.072, 10.117, 15.664], [2.459, 2.173, 5.288], [8.832, 9.543, 6.968], [7.067, 4.926, 12.595], [2.404, 8.814, 12.591], [10.328, 3.518, 12.272], [0.466, 5.66, 10.902], [9.32, 8.074, 6.572], [2.61, 7.685, 8.658], [4.846, 8.746, 6.329], [6.202, 2.205, 7.588], [6.778, 5.261, 6.79], [7.196, 7.807, 14.185], [9.443, 6.507, 6.944], [9.057, 4.113, 10.086], [6.626, 7.472, 12.704], [1.699, 2.822, 7.78], [9.465, 6.393, 8.575], [7.808, 2.2, 5.538], [0.62, 4.952, 12.375], [6.115, 6.174, 10.446], [3.26, 8.761, 6.105], [6.681, 9.012, 15.054], [5.09, 1.649, 5.273], [9.194, 1.832, 6.314], [3.041, 1.897, 9.997], [3.068, 8.7, 11.166], [9.324, 9.931, 8.467], [8.579, 6.531, 11.07], [3.969, 6.852, 8.971], [2.619, 8.9, 7.583], [6.53, 4.688, 8.289], [9.896, 1.578, 10.307], [2.974, 4.589, 14.219], [3.077, 2.262, 8.416], [6.088, 8.315, 7.235], [6.265, 6.781, 6.745], [9.544, 5.678, 10.058], [7.951, 2.316, 11.843], [3.602, 1.123, 5.758], [6.582, 3.27, 14.637], [8.343, 5.433, 6.445], [1.749, 6.509, 7.946], [5.379, 1.133, 11.519], [8.788, 8.0, 13.824], [5.746, 3.326, 8.666], [8.951, 0.882, 9.155], [5.183, 7.349, 9.881], [5.972, 8.356, 8.868], [3.092, 10.142, 5.255], [4.138, 3.494, 8.516], [3.56, 1.43, 17.762], [-0.02, 7.907, 20.496], [0.029, 9.658, 22.45], [6.935, 7.889, 17.303], [1.394, 9.657, 20.975], [2.991, 1.128, 12.56], [2.749, 3.162, 14.961], [6.643, 2.65, 20.994], [-0.116, 7.857, 18.316], [5.232, 0.905, 20.505], [7.39, 2.656, 16.656], [3.459, 4.151, 17.492], [9.235, 4.401, 22.086], [8.67, 4.108, 17.419], [8.087, 9.654, 22.516], [-0.115, 4.501, 18.386], [1.216, 6.106, 18.856], [7.755, 4.4, 20.707], [4.588, 4.82, 13.815], [6.643, 6.151, 20.994], [2.83, 9.655, 22.51], [8.089, 6.154, 22.516], [1.394, 2.656, 20.973], [4.125, 9.707, 18.6], [5.217, 7.934, 18.384], [2.735, 5.83, 15.204], [4.03, 6.251, 18.628], [6.646, 9.652, 20.989], [1.206, 9.745, 18.777], [1.425, 7.894, 17.036], [5.273, 2.65, 22.466], [5.228, 4.4, 20.507], [1.393, 6.157, 20.975], [2.509, 7.907, 20.691], [6.273, 4.531, 16.786], [7.758, 7.902, 20.702], [9.233, 7.903, 22.085], [5.128, 4.486, 18.445], [6.499, 6.039, 18.877], [5.229, 7.896, 20.507], [8.088, 2.65, 22.519], [9.235, 0.904, 22.084], [5.274, 6.149, 22.466], [2.695, 9.524, 17.191], [-0.022, 4.406, 20.494], [2.252, 2.687, 16.82], [0.601, 1.262, 16.588], [6.474, 9.894, 18.837], [0.03, 2.656, 22.451], [2.014, 10.374, 13.711], [8.485, 1.38, 17.807], [3.976, 4.404, 22.088], [5.273, 9.653, 22.457], [2.585, 6.152, 17.156], [9.529, 7.013, 16.242], [2.512, 0.904, 20.689], [9.178, 6.262, 18.616], [3.977, 7.903, 22.088], [3.906, 7.927, 16.83], [7.043, 6.283, 14.982], [10.227, 0.761, 18.408], [2.508, 4.409, 20.692], [0.029, 6.154, 22.452], [7.516, 9.823, 16.845], [-0.017, 0.91, 20.494], [3.978, 0.903, 22.086], [0.773, 8.48, 14.53], [0.868, 2.629, 18.788], [7.76, 0.903, 20.699], [7.752, 6.019, 17.167], [2.831, 2.656, 22.502], [2.831, 6.157, 22.507], [5.176, 0.816, 18.443], [0.297, 0.836, 13.762], [8.776, 2.354, 15.269], [10.157, 7.315, 14.593], [1.074, 4.465, 16.841], [4.459, 7.879, 11.22], [6.026, 2.557, 18.763], [2.158, 4.687, 12.815], [6.265, 4.771, 14.131], [6.128, 0.889, 16.778], [9.891, 1.051, 15.193], [2.804, 10.438, 15.478], [9.186, 9.429, 18.203]]}, "run_times": ["melt and quench of 2 cells with the learned potential PET-MAD, 64 runs (157 atoms): 1,964 to 4,456 s each on 4 vCPUs (AMD EPYC, Intel Xeon).", "r²SCAN relaxation, 128 runs (157 atoms): 90 to 927 s each on 16 vCPUs (AMD EPYC, Intel Xeon).", "HSE06 single point, 4 runs (157 atoms): 409 to 701 s each on 16 vCPUs (AMD EPYC)."]}